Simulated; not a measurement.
{"formula": "GaAs", "crystal": "GaAs", "space_group": "F-43m", "property": "how much a point defect lowers the lattice thermal conductivity", "of": {"defect": "C on As's site", "site": "4c (0.25, 0.25, 0.25)", "charge": -1, "unpaired_electrons": 0, "guest's_distance_from_that_site_in_r²SCAN_Å": 0.0, "masses_amu": {"C": 12.0, "As": 74.9}, "1e20_per_cm3_as_percent_of_the_atoms": 0.23}, "series": ["Defects on As's site in GaAs, at a charge of −1, as scatterers of heat", "C on As's site in GaAs, at each charge, as a scatterer of heat", "C on As's site in different crystals, at a charge of −1, as a scatterer of heat"], "method": {"programs": "VASP 6.6.1 for the forces, phono3py 4.13 for three-phonon scattering and the Boltzmann equation, FourPhonon 1.3 for four-phonon scattering, and our own scripts for the sum over the three lowest branches, isotope scattering (by Tamura's formula), relaxations, force constants and T-matrix", "steps": ["The defect's spin and starting structure were taken from a separate search of ours in VASP, among several structures. By that search's energies in r²SCAN, set against HSE06's band edges, this is its stable charge for Fermi levels from 0.03 to 1.36 eV above the valence-band top, in a gap of 1.36 eV.", "It was relaxed in r²SCAN in supercells of 64 and 216 sites, and from r²SCAN's structure in HSE06 and in PBEsol in 64, each at that method's own lattice constants, in a uniform background charge. Since one k-point can distort a defect in the small supercell, r²SCAN relaxed it there with 4 symmetric ones, and the force that one alone then leaves was taken out of the other two methods' relaxations. Its distances and stretching constants are given for the large supercell in r²SCAN, and for the small one in the other two.", "In each of those, force constants were calculated for the guest and its first neighbours, and for any far-moved or spin-bearing atoms and their neighbours, by moves of ±0.02 Å, with symmetry used for equivalent atoms. HSE06 and PBEsol take the change from the small supercell to the large one from r²SCAN. Further out, to about 11 Å, the change in the force constants comes from the defect's strain and the pure crystal's third-order constants.", "Each phonon's rate of scattering is the T-matrix's, which holds to all orders for one defect in an endless crystal (after Mingo and others, 2010). It's averaged over the defect's orientations, multiplied by the concentration, and added to the phonon's other rates. A rate that is given for a frequency is a weighted mean over the phonons within about 12% of it, each scaled to it as the fourth power (or within about 20% and as the square, for the pure crystal's). So near a sharp resonance it can be far from the rate at that very frequency. Mass and bonds interfere, so their separate parts don't add up to the whole. A resonance here is a frequency at which one scattering channel's phase shift rises through an odd multiple of π/2, where that channel scatters as strongly as it can. It may be sharp or very broad, and is counted only if the shift goes on by at least 0.1π before it falls back. The shifts are found with the crystal's spectrum smoothed over about 0.2% of its highest frequency, so a resonance that needs a sharper feature of that spectrum, such as a flat band's edge, isn't counted. In 200 tests on coarser grids of frequencies and wavevectors, 96% gave the same result within 3%. In the others the lowest resonance moved by up to 60%, or was found on only one grid.", "The pure crystal was relaxed in each method, at 0 K and with no thermal expansion. HSE06's was relaxed in r²SCAN with the hybrid's change in the forces and stress added, as found in a supercell of 64 atoms.", "Its harmonic force constants come from moving each atom by ±0.02 Å, in r²SCAN in a supercell of 216 atoms. HSE06's and PBEsol's are those, plus the method's own difference from r²SCAN in 64 atoms. Each supercell has one k-point, away from Γ, and a cutoff of 420 eV. The host's Ga has its d shell in the PAW core. The dipoles' long-range part has VASP's Born charges in PBEsol, and the electronic permittivity in r²SCAN from our DFT code. It's multiplied by 1.01 in HSE06 and 0.88 in PBEsol, as fitted to their distant force constants.", "Its third- and fourth-order constants were fitted to the forces in small, randomly shaken supercells, in r²SCAN and in PBEsol. HSE06 has no fit of its own. It takes r²SCAN's, with the third order multiplied by 1.03, the ratio of the two methods' cubic forces in one shaken supercell.", "The conductivity is the lattice's alone, with three-phonon, four-phonon and natural isotope scattering, and is a mean over directions unless one is named. Relaxation times were summed over a mesh of 29,791 wavevectors, except in the three lowest branches, which our own script summed over 6,000 distinct ones that crowd towards Γ. There the three- and four-phonon rates are interpolated, with the three-phonon ones near Γ calculated on meshes two and four times as fine. For longer waves than were calculated, both are taken to fall as the square of the frequency. What the full solution of the Boltzmann equation adds to the relaxation times' result was taken from a mesh of 9,261 wavevectors, and the tunnelling between branches was added."], "known_error": "This method missed our pass mark against measurements at 300 K. For 11 impurities that give few free carriers, r²SCAN's added thermal resistivity is typically off by a factor of 1.6, either way, where the mark was 1.5. The worst three are off by 2.5 to 3, and the conductivity itself typically by 22%. Of 21 pairs of their samples that differ clearly, 15 are in the right order. A twelfth impurity gave no result. It's much worse for dopants that give free carriers. For five in Si, 3C-SiC and GaN, the measured added resistivity is typically four times r²SCAN's, and can be far more, probably because the carriers' own scattering is left out. So these values aren't those of a crystal with that many free carriers. The change in the force constants is cut off beyond the nearest atoms, in every method alike. Against r²SCAN's own forces for a frozen sound wave, on ten dopants, that put the bonds' part of the scattering off by about 10% in the middle of the acoustic band, and by a typical factor of 1.5 (2.7 at worst) at the lowest frequencies tested, either way. Against published calculations of 12 defects, r²SCAN's added resistivity is within 40% for nine. For three shallow dopants it's about two to four times smaller than theirs, which we haven't explained."}, "results": {"r²SCAN": {"mean_conductivity_at_300_K_without_free_carriers_W_per_m_K": {"pure": 43.2, "1e17 per cm³": 43.1, "1e18 per cm³": 42.9, "1e19 per cm³": 40.8, "1e20 per cm³": 31.1, "1e21 per cm³": 16.1}, "defects_per_cm3_that_lower_it_by": {"a tenth": 2.1e+19, "half": 4.1e+20}, "with_1e20_defects_per_cm3": {"fall_at_300_K_percent": 28, "added_thermal_resistivity_at_300_K_m_K_per_kW": 9.0, "conductivity_at_300_K_with_part_of_the_scattering_W_per_m_K": {"the change of mass alone": 36.7, "the change of the bonds alone": 33.3}, "other_conductivities_W_per_m_K": {"at 200 K": {"pure": 70.5, "with_defects": 45.7}, "at 400 K": {"pure": 30.7, "with_defects": 23.7}, "at 600 K": {"pure": 19.0, "with_defects": 16.0}, "with boundaries that limit free paths to 20 nm, at 300 K": {"pure": 7.19, "with_defects": 5.57}, "with boundaries that limit free paths to 100 nm, at 300 K": {"pure": 16.6, "with_defects": 11.4}, "with boundaries that limit free paths to 1000 nm, at 300 K": {"pure": 31.2, "with_defects": 21.2}}, "below_which_half_of_the_heat_is_carried_by_relaxation_times_at_300_K": {"frequency_THz": {"pure": 1.8}, "free_path_nm": {"pure": 190}}, "mean_scattering_rates_of_phonons_at_300_K_per_ns": {"0.5 THz": {"by_the_defects": 0.012, "by_their_mass_alone": 0.0086, "by_their_bonds_alone": 0.0037, "in_the_pure_crystal": 2.2}, "1 THz": {"by_the_defects": 0.24, "by_their_mass_alone": 0.14, "by_their_bonds_alone": 0.11, "in_the_pure_crystal": 4.8}, "1.5 THz": {"by_the_defects": 1.9, "by_their_mass_alone": 0.84, "by_their_bonds_alone": 1.2, "in_the_pure_crystal": 9.0}, "2 THz": {"by_the_defects": 14, "by_their_mass_alone": 4.3, "by_their_bonds_alone": 11, "in_the_pure_crystal": 30}, "3 THz": {"by_the_defects": 77, "by_their_mass_alone": 21, "by_their_bonds_alone": 68, "in_the_pure_crystal": 49}, "4 THz": {"by_the_defects": 72, "by_their_mass_alone": 7.5, "by_their_bonds_alone": 14, "in_the_pure_crystal": 85}}}, "lowest_resonance": {"frequency_THz": 3.5}, "the_guest's_neighbours": [{"to": "4 Ga", "distance_Å": 2.05, "stretching_constant_eV_per_Å2": 7.0}], "As's_neighbours_in_the_pure_crystal": [{"to": "4 Ga", "distance_Å": 2.46, "stretching_constant_eV_per_Å2": 5.9}], "principal_stiffnesses_against_moving_that_atom_alone_eV_per_Å2": {"C": [14.4, 14.4, 14.4], "As in the pure crystal": [11.4, 11.4, 11.4]}}, "HSE06": {"mean_conductivity_at_300_K_without_free_carriers_W_per_m_K": {"pure": 46.9, "1e17 per cm³": 46.9, "1e18 per cm³": 46.6, "1e19 per cm³": 44.3, "1e20 per cm³": 33.7, "1e21 per cm³": 17.5}, "defects_per_cm3_that_lower_it_by": {"a tenth": 2.1e+19, "half": 4.1e+20}, "with_1e20_defects_per_cm3": {"fall_at_300_K_percent": 28, "added_thermal_resistivity_at_300_K_m_K_per_kW": 8.3, "conductivity_at_300_K_with_part_of_the_scattering_W_per_m_K": {"the change of mass alone": 39.7, "the change of the bonds alone": 36.2}, "other_conductivities_W_per_m_K": {"at 200 K": {"pure": 76.5, "with_defects": 49.6}, "at 400 K": {"pure": 33.4, "with_defects": 25.7}, "at 600 K": {"pure": 20.8, "with_defects": 17.3}, "with boundaries that limit free paths to 20 nm, at 300 K": {"pure": 7.42, "with_defects": 5.73}, "with boundaries that limit free paths to 100 nm, at 300 K": {"pure": 17.3, "with_defects": 11.9}, "with boundaries that limit free paths to 1000 nm, at 300 K": {"pure": 33.3, "with_defects": 22.4}}, "below_which_half_of_the_heat_is_carried_by_relaxation_times_at_300_K": {"frequency_THz": {"pure": 1.8}, "free_path_nm": {"pure": 220}}, "mean_scattering_rates_of_phonons_at_300_K_per_ns": {"0.5 THz": {"by_the_defects": 0.011, "by_their_mass_alone": 0.0082, "by_their_bonds_alone": 0.0029, "in_the_pure_crystal": 1.9}, "1 THz": {"by_the_defects": 0.21, "by_their_mass_alone": 0.14, "by_their_bonds_alone": 0.09, "in_the_pure_crystal": 4.4}, "1.5 THz": {"by_the_defects": 1.6, "by_their_mass_alone": 0.78, "by_their_bonds_alone": 0.97, "in_the_pure_crystal": 7.9}, "2 THz": {"by_the_defects": 12, "by_their_mass_alone": 3.9, "by_their_bonds_alone": 9.1, "in_the_pure_crystal": 27}, "3 THz": {"by_the_defects": 76, "by_their_mass_alone": 22, "by_their_bonds_alone": 68, "in_the_pure_crystal": 50}, "4 THz": {"by_the_defects": 95, "by_their_mass_alone": 7.8, "by_their_bonds_alone": 26, "in_the_pure_crystal": 70}}}, "lowest_resonance": {"frequency_THz": 3.5}, "the_guest's_neighbours": [{"to": "4 Ga", "distance_Å": 2.06, "stretching_constant_eV_per_Å2": 6.8}], "As's_neighbours_in_the_pure_crystal": [{"to": "4 Ga", "distance_Å": 2.45, "stretching_constant_eV_per_Å2": 6.1}], "principal_stiffnesses_against_moving_that_atom_alone_eV_per_Å2": {"C": [14.9, 14.9, 14.9], "As in the pure crystal": [11.9, 11.9, 11.9]}}, "PBEsol": {"mean_conductivity_at_300_K_without_free_carriers_W_per_m_K": {"pure": 36.9, "1e17 per cm³": 36.9, "1e18 per cm³": 36.8, "1e19 per cm³": 35.3, "1e20 per cm³": 27.8, "1e21 per cm³": 14.8}, "defects_per_cm3_that_lower_it_by": {"a tenth": 2.7e+19, "half": 5e+20}, "with_1e20_defects_per_cm3": {"fall_at_300_K_percent": 25, "added_thermal_resistivity_at_300_K_m_K_per_kW": 8.9, "conductivity_at_300_K_with_part_of_the_scattering_W_per_m_K": {"the change of mass alone": 32.3, "the change of the bonds alone": 29.8}, "other_conductivities_W_per_m_K": {"at 200 K": {"pure": 61.0, "with_defects": 41.3}, "at 400 K": {"pure": 26.2, "with_defects": 21.0}, "at 600 K": {"pure": 16.1, "with_defects": 13.9}, "with boundaries that limit free paths to 20 nm, at 300 K": {"pure": 6.14, "with_defects": 4.88}, "with boundaries that limit free paths to 100 nm, at 300 K": {"pure": 13.6, "with_defects": 9.85}, "with boundaries that limit free paths to 1000 nm, at 300 K": {"pure": 25.8, "with_defects": 18.4}}, "below_which_half_of_the_heat_is_carried_by_relaxation_times_at_300_K": {"frequency_THz": {"pure": 1.6}, "free_path_nm": {"pure": 250}}, "mean_scattering_rates_of_phonons_at_300_K_per_ns": {"0.5 THz": {"by_the_defects": 0.016, "by_their_mass_alone": 0.011, "by_their_bonds_alone": 0.0052, "in_the_pure_crystal": 1.9}, "1 THz": {"by_the_defects": 0.34, "by_their_mass_alone": 0.18, "by_their_bonds_alone": 0.16, "in_the_pure_crystal": 5.0}, "1.5 THz": {"by_the_defects": 3.4, "by_their_mass_alone": 1.2, "by_their_bonds_alone": 2.3, "in_the_pure_crystal": 11}, "2 THz": {"by_the_defects": 22, "by_their_mass_alone": 6.0, "by_their_bonds_alone": 19, "in_the_pure_crystal": 44}, "3 THz": {"by_the_defects": 77, "by_their_mass_alone": 26, "by_their_bonds_alone": 73, "in_the_pure_crystal": 70}, "4 THz": {"by_the_defects": 25, "by_their_mass_alone": 7.5, "by_their_bonds_alone": 4.9, "in_the_pure_crystal": 130}}}, "lowest_resonance": {"frequency_THz": 3.2}, "the_guest's_neighbours": [{"to": "4 Ga", "distance_Å": 2.06, "stretching_constant_eV_per_Å2": 6.7}], "As's_neighbours_in_the_pure_crystal": [{"to": "4 Ga", "distance_Å": 2.46, "stretching_constant_eV_per_Å2": 5.9}], "principal_stiffnesses_against_moving_that_atom_alone_eV_per_Å2": {"C": [14.0, 14.0, 14.0], "As in the pure crystal": [10.9, 10.9, 10.9]}}}, "agreement": "At 300 K, 1e20 of these defects per cm³ lower the mean conductivity by 28% in r²SCAN, 28% in HSE06 and 25% in PBEsol. So the methods agree closely on the added resistivity, whose largest value is 1.08 times the smallest. Beside that of the As that it replaces, the guest's mean stiffness is 26% higher in r²SCAN, 25% higher in HSE06 and 28% higher in PBEsol. In every method the change of the bonds alone scatters more than that of mass. The lowest resonance is at 3.5 THz in r²SCAN, 3.5 THz in HSE06 and 3.2 THz in PBEsol.", "structure": {"host": {"cell_in_Å": {"r²SCAN": {"a": 5.672}, "HSE06": {"a": 5.667}, "PBEsol": {"a": 5.683}}, "sites_in_r²SCAN": [["Ga", "4a", 0.0, 0.0, 0.0], ["As", "4c", 0.25, 0.25, 0.25]], "starting_structure": "a measured one from the Crystallography Open Database"}, "the_guest's_place_in_r²SCAN_as_fractions_of_the_cell": [0.25, 0.25, 0.25], "nearby_atoms_in_r²SCAN_in_Å_from_the_guest_with_x_along_a_and_y_in_the_plane_of_a_and_b": [["C", 0.0, 0.0, 0.0], ["Ga", -1.18, -1.18, -1.19], ["Ga", 1.18, 1.18, -1.18], ["Ga", 1.19, -1.18, 1.18], ["Ga", -1.18, 1.19, 1.18], ["As", 2.76, 2.76, -0.01], ["As", -2.76, -2.76, -0.02], ["As", -2.76, -0.01, -2.76], ["As", 0.01, 2.76, -2.76], ["As", 2.76, -0.01, 2.76], ["As", 0.02, -2.76, 2.76], ["As", 2.76, -2.76, 0.01], ["As", -0.01, -2.76, -2.76], ["As", 2.76, 0.01, -2.76], ["As", -2.76, 2.76, 0.01], ["As", -2.76, 0.02, 2.76], ["As", -0.01, 2.76, 2.76]]}, "notes": {"on all the methods": ["These values are for this defect alone, spread at random, with no clusters or precipitates. The higher concentrations may be far more than the crystal can dissolve.", "A charged defect comes with free carriers or with other defects that balance its charge, and their own scattering is left out, as is any heat that carriers conduct. For a shallow dopant, the free carriers can scatter more than the dopant does.", "The charge's pull on the ions is included only within the supercell. In 16 tests in r²SCAN, carrying it on to 11 Å by Coulomb's law typically raised the added resistivity by about 10% (from −4 to +21%), so it's probably a little low here, unless other charges screen that pull. The rates at the lowest frequencies typically rose by half, and at most nearly threefold, while some others fell. In 56 more tests it moved the lowest resonance by over 10% in about a tenth, and at most by a factor of two.", "Spin–orbit coupling is left out.", "In r²SCAN, the added resistivity at 1e20 per cm³ changes by 0.94% without the finest mesh of wavevectors, by relaxation times.", "The pure crystal's own force constants and scattering rates were calculated once beforehand, in 113 core-hours, which the runs below leave out.", "VASP prints its BRMIX warning once in a charged cell's first, rough run, since that starts from neutral atoms' density. That one is harmless."]}, "run_times": ["r²SCAN relaxation in VASP, 2 runs (64 to 216 atoms): 269 to 1,014 s each on 32 vCPUs (AMD EPYC, Intel Xeon).", "r²SCAN relaxation in VASP (64 atoms): 81 s on 16 vCPUs (Intel Xeon).", "r²SCAN force constants in VASP (64 atoms): 690 s on 16 vCPUs (Intel Xeon).", "the change in the force constants, and the supercell's stability, 4 runs: 1 to 2 s each on 4 vCPUs (AMD EPYC).", "r²SCAN force constants in VASP, 3 runs (216 atoms): 1,355 to 1,872 s each on 32 vCPUs (AMD EPYC, Intel Xeon).", "the T-matrix, and the Boltzmann equation in phono3py, 3 runs: 289 to 426 s each on 16 vCPUs (AMD EPYC, Intel Xeon).", "the scattering's phase shifts, for any resonances, 3 runs: 90 to 122 s each on 16 vCPUs (AMD EPYC).", "HSE06 relaxation in VASP (64 atoms): 307 s on 16 vCPUs (AMD EPYC).", "HSE06 force constants in VASP (64 atoms): 2,080 s on 16 vCPUs (Intel Xeon).", "PBEsol relaxation in VASP (64 atoms): 54 s on 16 vCPUs (Intel Xeon).", "PBEsol force constants in VASP (64 atoms): 237 s on 16 vCPUs (AMD EPYC)."]}